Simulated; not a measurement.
{"material": "amorphous SiO₂/largely crystalline HfO₂ with an oxide layer of 75% Mo and 25% Tc", "family": "dipole layers between amorphous silica and largely crystalline hafnia", "design": {"dopant": "Tc", "codopant": "Mo", "share": 75}, "added_cations_1e14_per_cm2": {"Mo": 5.44, "Tc": 1.81}, "method": "Learned potentials made this structure. NEP89 quenched the two films, and PET-MAD relaxed them, and then, with every mass set to 25 u, melted the middle of the stack at 5000 K, held it at 3200 K for 4.5 ps, cooled it to 1400 K in 9 ps and then to 100 K, and relaxed it. r²SCAN at 500 eV (PAW, Γ point, dipole correction) then relaxed it for up to 12 steps, towards 0.12 eV/Å. Atoms tagged 0 stayed where the potentials put them, and those tagged 2 moved as one body. The undoped stacks' and crystalline oxides' values were calculated beforehand in the DFT code, with the same PAW files. A threshold shift is the vacuum step of a blank, which is the same stack with a layer of HfO₂, less this stack's. In trials with Tc alone, no chain of bonds joined the silica to the hafnia in 8 of 11 cells. The shift of such a cell is that of two separate faces with the oxide between them, and not of a bonded gate stack.", "check_against_measurements": "This method missed its check: for six elements, differences between mean shifts were 0.32 V off, where 0.25 was allowed and predicting no change gives 0.44. That supports a large change's direction, and not its size. The other quantities are unchecked. No measured shift was compared for Mo. No measured shift was compared for Tc.", "limits": "There is no silicon channel, gate metal or fixed charge, and the layer was put at the interface by hand. The potentials have no explicit long-range electrostatics. PET-MAD's energies favour large dipoles more than r²SCAN's do, so it probably exaggerates differences between layers. The slab's free faces can set its gap. The melt's height is fixed by an assumed volume for each oxide, which the added thickness mostly repeats.", "note": "This is one small glass. Its step scatters from glass to glass by 0.6 to 1.2 V, depending on the layer, so only the mean of many is a prediction. A state's shares are as the DFT code divides it among the atoms, and another division would give other shares.", "zero_of_the_shifts": "The blank only adds HfO₂ to HfO₂, which should shift nothing, yet its vacuum step lies 0.26 ± 0.05 V from that of the stack with no layer, for an unknown cause. So the zero of these shifts is unsure by about that much, and those from the blank were mostly more negative than the measured ones.", "left_out_of_the_mean_because": "the gap was under 0.2 eV", "r2SCAN": {"vacuum_step_hafnia_less_silica_eV": -1.485, "slab_gap_eV": 0.044, "highest_filled_state_shares": {"Si": 0.0, "O": 0.35, "Hf": 0.03, "Mo": 0.01, "Tc": 0.6}, "lowest_empty_state_shares": {"Si": 0.0, "O": 0.47, "Hf": 0.01, "Mo": 0.06, "Tc": 0.46}, "threshold_shift_V": -0.31, "largest_force_left_eV_per_angstrom": 0.842, "dopants": {"Mo": {"effective_coordination_number": 4.34, "oxygen_bond_angstrom": 1.811, "share_of_its_oxygens_on_Si": 0.08, "share_of_its_oxygens_on_Hf": 0.46}, "Tc": {"effective_coordination_number": 4.96, "oxygen_bond_angstrom": 1.861, "share_of_its_oxygens_on_Si": 0.0, "share_of_its_oxygens_on_Hf": 0.5}}, "Si_O_Si_bridges": 47, "oxygens_on_one_Si": 2, "O_O_bonds": 1}, "structure_from_the_learned_potentials": {"cell_angstrom": [10.5, 10.5, 31.0], "elements": "Si O O Si O O Si O O O O O O O O O O O Si Si O Si O O O O Si Si O O Si O O Si Si O Si O Si Si O O O O Si Si O O O O O O O Si Si O O O Si Si Si O O Si O O O Si O O O Si O O O O Hf O O O O Hf O O O O Hf O O O O O O Hf O Hf O O Hf O O O O Hf Hf Hf Hf Hf O Hf Hf Hf Hf O Hf Hf Hf O Hf O O O O Hf O Hf O O O O O O O O O O Hf O O Hf O Hf O O O O O Mo Mo O O O Tc Mo O O O O Tc O Mo O O O O O O O Mo O O O O O O O Mo", "tags": "001001101000110110010000100110111011001001111000011011011100100101110101111211211112112222121222212212221121211121221122111221112212122211222112111111111111111111111111111111111", "positions_angstrom": [[9.808, 4.388, 5.973], [6.827, 3.411, 7.766], [8.772, 9.379, 11.862], [0.954, 9.727, 6.42], [6.502, 7.398, 5.424], [4.899, 6.681, 9.818], [2.987, 4.5, 9.151], [2.878, 5.903, 8.329], [8.742, 7.504, 9.738], [0.759, 0.532, 5.434], [5.803, 4.938, 5.976], [9.678, 7.114, 7.428], [5.352, 5.575, 12.216], [4.525, 0.822, 11.496], [9.866, 4.404, 7.587], [3.019, 8.332, 9.213], [7.923, 4.455, 12.251], [4.779, 7.23, 7.261], [6.358, 0.833, 6.408], [8.817, 0.348, 11.169], [8.28, 4.0, 5.578], [10.03, 7.358, 5.865], [0.396, 3.266, 5.48], [7.738, 0.859, 7.307], [6.387, 4.45, 10.111], [0.888, 8.255, 5.739], [6.811, 3.658, 6.17], [10.159, 7.004, 10.416], [2.455, 9.88, 11.262], [4.859, 0.7, 7.124], [0.095, 4.462, 9.004], [3.171, 7.303, 11.668], [5.797, 2.955, 12.175], [3.263, 0.778, 7.558], [5.827, 3.403, 9.012], [3.292, 4.84, 10.723], [3.914, 7.117, 8.604], [10.159, 9.804, 7.442], [5.911, 1.615, 11.262], [6.037, 6.415, 6.619], [4.265, 3.652, 8.585], [0.068, 3.668, 12.448], [5.917, 1.94, 9.674], [1.558, 3.736, 9.002], [4.204, 6.127, 11.192], [0.844, 1.93, 6.285], [7.196, 6.24, 7.778], [6.655, 10.052, 5.427], [10.175, 5.834, 5.298], [2.028, 1.934, 11.426], [0.416, 5.985, 9.425], [2.39, 1.992, 6.848], [0.752, 8.135, 10.724], [3.053, 0.803, 10.803], [7.415, 8.677, 5.821], [10.018, 1.177, 11.886], [9.543, 3.938, 10.138], [3.149, 0.929, 9.182], [9.21, 0.554, 7.954], [8.287, 7.394, 8.196], [0.7, 2.174, 12.334], [6.299, 2.237, 5.563], [8.869, 8.301, 5.177], [2.361, 8.376, 10.722], [10.222, 1.77, 7.485], [7.628, 3.238, 20.982], [7.359, 0.966, 11.525], [6.383, 4.395, 11.737], [7.6, 8.695, 7.464], [9.061, 0.392, 9.561], [2.43, 9.941, 7.088], [9.434, 4.535, 11.669], [6.232, 5.325, 22.093], [2.14, 8.976, 18.058], [6.063, 7.868, 21.731], [6.212, 8.974, 25.812], [8.266, 5.503, 18.186], [7.748, 8.399, 19.911], [2.713, 8.976, 25.814], [7.831, 8.571, 16.419], [9.214, 8.866, 14.41], [9.583, 9.465, 20.079], [0.469, 2.082, 17.05], [4.458, 6.571, 23.809], [3.069, 3.383, 18.73], [7.075, 7.308, 14.239], [4.456, 2.573, 25.386], [9.71, 6.535, 25.77], [0.96, 9.295, 24.0], [2.71, 3.722, 25.823], [9.626, 7.992, 21.643], [6.207, 1.28, 25.756], [2.674, 5.867, 14.661], [2.71, 10.41, 24.28], [0.952, 1.325, 23.801], [6.212, 10.411, 24.284], [4.456, 1.32, 23.8], [4.423, 5.342, 20.292], [9.711, 10.415, 24.286], [9.712, 8.978, 25.818], [9.68, 5.457, 22.168], [4.461, 9.293, 23.994], [7.96, 1.324, 23.804], [4.462, 7.827, 25.39], [0.965, 1.394, 21.673], [9.732, 4.063, 20.566], [0.957, 2.573, 25.39], [2.068, 1.8, 18.561], [6.205, 3.722, 25.813], [0.85, 6.764, 21.67], [7.872, 6.994, 21.708], [2.716, 4.112, 20.561], [7.963, 7.827, 25.391], [7.953, 5.648, 20.22], [6.208, 5.162, 24.289], [2.709, 5.162, 24.296], [4.344, 6.83, 21.668], [9.821, 2.592, 21.933], [0.961, 7.829, 25.395], [9.708, 1.282, 25.761], [2.716, 2.556, 21.843], [2.7, 10.493, 22.074], [0.861, 7.996, 19.874], [9.71, 5.165, 24.297], [7.963, 6.573, 23.808], [2.526, 9.278, 20.117], [9.155, 3.869, 18.682], [6.252, 0.643, 22.264], [7.961, 4.047, 24.003], [7.964, 9.296, 23.998], [2.609, 7.922, 21.696], [2.71, 6.534, 25.767], [6.393, 4.294, 18.774], [2.706, 1.28, 25.751], [0.959, 4.048, 24.008], [6.213, 6.531, 25.761], [8.085, 1.368, 21.687], [9.746, 0.068, 22.121], [4.455, 4.044, 23.998], [7.958, 2.576, 25.39], [9.707, 3.724, 25.823], [4.381, 1.163, 21.573], [0.939, 2.725, 20.019], [0.956, 6.576, 23.813], [4.266, 8.016, 19.758], [7.833, 5.675, 16.153], [9.779, 6.128, 11.733], [0.883, 7.655, 17.784], [1.269, 1.358, 15.658], [8.395, 0.516, 19.956], [2.704, 5.445, 22.211], [2.827, 1.408, 16.439], [6.174, 4.303, 20.457], [3.512, 5.965, 16.12], [9.953, 9.226, 17.917], [4.204, 4.46, 16.405], [6.488, 9.955, 13.646], [1.187, 1.921, 13.903], [9.572, 9.494, 15.943], [5.477, 10.271, 20.277], [5.948, 8.84, 19.415], [4.932, 7.188, 15.907], [6.305, 8.145, 11.677], [5.032, 2.927, 20.828], [0.309, 7.827, 16.12], [8.649, 0.549, 16.446], [9.947, 6.562, 18.291], [0.97, 10.122, 15.717], [6.823, 7.158, 16.131], [5.871, 9.437, 17.853], [2.211, 6.359, 17.47], [6.592, 6.878, 17.987], [0.981, 5.237, 20.343], [3.313, 0.702, 19.67], [9.351, 0.847, 15.24], [0.86, 0.116, 20.019], [7.308, 8.678, 12.923]]}, "structure_after_r2SCAN": {"cell_angstrom": [10.5, 10.5, 31.0], "elements": "Si O O Si O O Si O O O O O O O O O O O Si Si O Si O O O O Si Si O O Si O O Si Si O Si O Si Si O O O O Si Si O O O O O O O Si Si O O O Si Si Si O O Si O O O Si O O O Si O O O O Hf O O O O Hf O O O O Hf O O O O O O Hf O Hf O O Hf O O O O Hf Hf Hf Hf Hf O Hf Hf Hf Hf O Hf Hf Hf O Hf O O O O Hf O Hf O O O O O O O O O O Hf O O Hf O Hf O O O O O Mo Mo O O O Tc Mo O O O O Tc O Mo O O O O O O O Mo O O O O O O O Mo", "tags": "001001101000110110010000100110111011001001111000011011011100100101110101111211211112112222121222212212221121211121221122111221112212122211222112111111111111111111111111111111111", "positions_angstrom": [[9.808, 4.388, 5.973], [6.827, 3.411, 7.766], [8.588, 9.292, 11.705], [0.954, 9.727, 6.42], [6.502, 7.398, 5.424], [4.896, 6.716, 9.834], [2.994, 4.502, 9.148], [2.878, 5.903, 8.329], [8.733, 7.424, 9.75], [0.759, 0.532, 5.434], [5.803, 4.938, 5.976], [9.678, 7.114, 7.428], [5.431, 5.636, 12.168], [4.448, 0.887, 11.525], [9.866, 4.404, 7.587], [2.993, 8.319, 9.209], [7.942, 4.414, 12.221], [4.779, 7.23, 7.261], [6.358, 0.833, 6.408], [8.708, 0.312, 11.146], [8.28, 4.0, 5.578], [10.03, 7.358, 5.865], [0.396, 3.266, 5.48], [7.738, 0.859, 7.307], [6.405, 4.457, 10.08], [0.888, 8.255, 5.739], [6.811, 3.658, 6.17], [10.163, 6.943, 10.424], [2.438, 9.86, 11.26], [4.859, 0.7, 7.124], [0.112, 4.431, 8.996], [3.143, 7.292, 11.66], [5.768, 3.002, 12.16], [3.263, 0.778, 7.558], [5.825, 3.4, 9.004], [3.326, 4.835, 10.714], [3.914, 7.117, 8.604], [10.159, 9.804, 7.442], [5.849, 1.644, 11.274], [6.037, 6.415, 6.619], [4.265, 3.652, 8.585], [0.016, 3.519, 12.535], [5.896, 1.948, 9.687], [1.58, 3.722, 8.98], [4.203, 6.137, 11.206], [0.844, 1.93, 6.285], [7.196, 6.24, 7.778], [6.655, 10.052, 5.427], [10.175, 5.834, 5.298], [1.919, 1.892, 11.35], [0.423, 5.955, 9.41], [2.39, 1.992, 6.848], [0.728, 8.102, 10.734], [3.002, 0.791, 10.789], [7.415, 8.677, 5.821], [9.934, 1.047, 11.912], [9.61, 3.867, 10.158], [3.149, 0.911, 9.179], [9.21, 0.554, 7.954], [8.287, 7.394, 8.196], [0.638, 2.023, 12.345], [6.299, 2.237, 5.563], [8.869, 8.301, 5.177], [2.335, 8.356, 10.715], [10.222, 1.77, 7.485], [8.536, 2.028, 20.246], [7.27, 0.942, 11.568], [6.408, 4.413, 11.699], [7.6, 8.695, 7.464], [8.998, 0.402, 9.552], [2.43, 9.941, 7.088], [9.474, 4.446, 11.69], [7.143, 4.115, 21.369], [3.114, 7.692, 17.402], [7.01, 6.68, 20.978], [7.12, 7.714, 25.085], [9.102, 4.312, 17.435], [8.672, 7.254, 19.131], [3.621, 7.717, 25.087], [9.01, 7.085, 16.01], [9.555, 8.094, 13.735], [10.491, 8.295, 19.474], [1.138, 0.634, 16.779], [5.366, 5.312, 23.083], [3.986, 2.174, 17.982], [7.284, 7.102, 14.121], [5.364, 1.314, 24.659], [10.618, 5.276, 25.044], [1.868, 8.036, 23.274], [3.618, 2.462, 25.096], [10.518, 6.727, 20.949], [7.115, 0.021, 25.03], [3.133, 5.127, 13.665], [3.618, 9.151, 23.553], [1.86, 0.066, 23.074], [7.12, 9.152, 23.557], [5.364, 0.061, 23.073], [5.312, 4.182, 19.533], [10.619, 9.156, 23.56], [10.62, 7.719, 25.092], [10.583, 4.188, 21.428], [5.369, 8.034, 23.268], [8.868, 0.065, 23.078], [5.37, 6.568, 24.663], [1.874, 0.184, 20.966], [10.644, 2.824, 19.797], [1.865, 1.314, 24.664], [3.031, 0.567, 17.822], [7.113, 2.463, 25.086], [1.756, 5.484, 20.958], [8.768, 5.723, 20.995], [3.661, 2.854, 19.859], [8.871, 6.568, 24.664], [8.875, 4.44, 19.446], [7.116, 3.902, 23.563], [3.617, 3.903, 23.569], [5.296, 5.598, 20.959], [10.73, 1.363, 21.192], [1.869, 6.57, 24.669], [10.616, 0.023, 25.034], [3.618, 1.297, 21.167], [3.661, 9.238, 21.351], [1.76, 6.745, 19.178], [10.618, 3.906, 23.57], [8.871, 5.314, 23.082], [3.429, 8.044, 19.472], [10.108, 2.747, 17.868], [7.133, -0.66, 21.491], [8.869, 2.788, 23.277], [8.872, 8.037, 23.271], [3.512, 6.645, 20.989], [3.618, 5.275, 25.04], [7.344, 2.994, 17.984], [3.614, 0.021, 25.025], [1.867, 2.789, 23.282], [7.121, 5.272, 25.034], [8.959, 0.179, 20.962], [10.629, -1.166, 21.411], [5.363, 2.785, 23.272], [8.866, 1.316, 24.664], [10.615, 2.465, 25.096], [5.299, -0.04, 20.819], [1.894, 1.492, 19.315], [1.864, 5.317, 23.086], [5.236, 6.967, 19.153], [8.229, 4.652, 15.465], [9.85, 6.031, 11.735], [1.63, 6.634, 17.162], [1.681, 0.321, 15.15], [9.358, -0.638, 19.249], [3.62, 4.184, 21.487], [3.359, 0.374, 15.688], [7.056, 3.091, 19.657], [3.895, 4.742, 15.123], [10.985, 8.149, 17.344], [4.152, 3.073, 15.109], [7.064, 9.925, 14.114], [1.201, 1.568, 13.841], [10.238, 8.24, 15.28], [6.628, 9.263, 19.202], [6.903, 7.661, 18.627], [5.527, 5.638, 15.423], [5.898, 8.532, 12.135], [5.812, 1.788, 20.127], [0.997, 6.858, 15.362], [9.284, -0.826, 16.073], [10.725, 5.458, 17.554], [1.533, 9.126, 14.696], [7.326, 6.15, 15.768], [6.702, 7.92, 16.891], [2.711, 5.215, 16.491], [7.316, 5.669, 17.568], [1.897, 4.006, 19.601], [4.256, -0.543, 18.975], [9.907, -0.248, 14.988], [1.803, -1.141, 19.373], [7.334, 8.675, 13.03]]}, "run_times": ["melt and quench of 2 cells with the learned potential PET-MAD, 64 runs (177 atoms): 2,484 to 8,202 s each on 4 vCPUs (AMD EPYC, Intel Xeon).", "r²SCAN relaxation, 128 runs (177 atoms): 149 to 1,150 s each on 16 vCPUs (AMD EPYC, Intel Xeon).", "HSE06 single point, 4 runs (177 atoms): 838 to 1,922 s each on 16 vCPUs (AMD EPYC, Intel Xeon)."]}